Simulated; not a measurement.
{"formula": "Ag3CuBr6", "space_group": "P2_1/c", "property": "relaxed structure and formation energy", "method": {"name": "r²SCAN+rVV10", "program": "dft"}, "notes": ["The hull is built from a list of measured and predicted phases of these elements, in the same method. Most of those were relaxed by a learned potential and then loosely by DFT, which in a few left the potential's cell as it was.", "In our tests the cohesive energies of 22 transition metals missed by 0.4 eV per atom on average, and a compound carries its elements' errors in proportion.", "The states at the Fermi level are averaged over about 0.1 eV.", "A label such as Ag1 counts that element's sites, in the structure's order.", "The formation energy is relative to fcc Ag, fcc Cu and solid Br₂.", "Our list of phases has no other structure of this formula, so none was compared.", "r²SCAN binds monovalent Cu in halides too weakly against divalent Cu and the metal, by 0.3 to 0.5 eV for each Cu atom in our tests against measurement. So it makes the real CuCl, CuBr and CuI unstable, and halides with less Cu too stable.", "Without a U, r²SCAN+rVV10 can turn an insulating oxide or halide with moments into a metal.", "r²SCAN+rVV10 can give a metal moments that are too large, or that the real one lacks, and can choose the wrong order."], "caution": "Some of these results are doubtful; see the notes after them.", "values": {"formation_energy_eV_per_atom": -0.38, "energy_above_hull_meV_per_atom": 25, "cohesive_energy_eV_per_atom": 2.63, "band_gap_eV": 0.0, "states_at_fermi_level_per_eV_per_atom": 0.33, "unenhanced_sommerfeld_coefficient_mJ_per_K2_per_mol_of_atoms": 0.77, "density_g_per_cm3": 5.64, "volume_Å3_per_atom": 25.5, "magnetic_order": "ferromagnetic", "kind_of_order_is_decided_in_this_method": false, "net_moment_μB_per_formula_unit": 0.95, "dimensions_of_bonding": 3, "is_polar": false, "nearest_neighbours_Å": {"Cu–Br": 2.43, "Ag–Br": 2.62}, "neighbours": {"Ag1": "6 Br (2 at 2.75, 2 at 2.81 and 2 at 2.93 Å) [AgBr₆ octahedron, angles 76 to 104°]", "Ag2": "6 Br (5 at 2.62 to 2.79 and 1 at 3.29 Å) [AgBr₆ octahedron, uneven bonds, angles 78 to 101°]", "Cu": "6 Br (2 at 2.43, 2 at 2.45 and 2 at 3.15 Å)", "Br1": "2 Cu at 2.43 and 3.15 Å and 2 Ag at 2.74 and 2.75 Å", "Br2": "3 Ag (1 at 2.62, 1 at 2.64 and 1 at 2.76 Å)", "Br3": "1 Cu at 2.45 Å and 4 Ag (3 at 2.79 to 2.93 and 1 at 3.29 Å)"}, "shortest_distances_of_other_pairs_Å": {"Ag–Cu": 3.87}, "lowest_mixture_of_other_formulas": [{"formula": "Ag3Br4", "space_group": "C2/m", "share_of_atoms": 0.7, "formation_energy_eV_per_atom": -0.397, "structure_is_by_analogy": true}, {"formula": "CuBr2", "space_group": "C2/m", "share_of_atoms": 0.3, "formation_energy_eV_per_atom": -0.422, "structure_is_from": "the Materials Project"}], "energy_above_that_mixture_meV_per_atom": 25}, "structure": {"cell": {"a": 4.076, "b": 6.686, "c": 18.904, "beta": 98.13}, "sites": [["Ag", "2a", 0, 0, 0], ["Ag", "4e", 0.2314, 0.13, 0.6828], ["Cu", "2d", 0.5, 0, 0.5], ["Br", "4e", 0.1743, 0.6655, 0.0812], ["Br", "4e", 0.1968, 0.012, 0.2372], ["Br", "4e", 0.4277, 0.7069, 0.4217]], "relaxed_in": "r²SCAN+rVV10", "before_relaxation": {"source": "a calculated one from the Alexandria database", "space_group": "P2_1/c", "cell": {"a": 4.317, "b": 6.72, "c": 19.493, "beta": 93.54}, "sites": [["Ag", "2a", 0, 0, 0], ["Ag", "4e", 0.2326, 0.1104, 0.6845], ["Cu", "2d", 0.5, 0, 0.5], ["Br", "4e", 0.167, 0.668, 0.0789], ["Br", "4e", 0.2273, 0.0354, 0.2452], ["Br", "4e", 0.4553, 0.71, 0.4242]]}}, "notes_on_the_results": {"notes": ["DFT reaches this structure both by itself and after a learned potential has taken the relaxation's first steps. No distortion of lower symmetry was looked for, except any that an order of spins or orbitals brings, so the crystal may be unstable against one.", "Through its 6 Br, Ag1 shares edges with 4 Ag and 4 Cu, and corners with 6 Ag (Ag–Br–Ag 165 to 170°). Through its 6 Br, Ag2 shares edges with 3 Ag and 2 Cu, and corners with 7 Ag (Ag–Br–Ag 116 to 170°). Through its 6 Br, Cu shares edges with 8 Ag and 2 Cu.", "The magnetic order is undecided, since the lowest states are too close to rank with confidence."], "on_the_method": {"known_error": "On compounds with a large volume per atom in our tests, it missed measured formation enthalpies by 0.06 eV per atom and volumes by 1.7% on average. Its competing phases and elements may have used any of our builds. Put on one zero, their energies agreed within 0.13 meV per atom in nine of ten, but about one magnetic run in fifty ended in another state."}}, "run_times": {"relaxation_and_ground_state": ["The learned potential PET-MAD, first guess at the structure, which DFT may not use (20 atoms): 10 s on 4 vCPUs (Intel Xeon).", "r²SCAN+rVV10 single point, 27 runs: from 9 s (20 atoms, 48 k-points, light settings) to 4.7 min (40 atoms, 96 k-points, spin-polarised) on 16 vCPUs (Intel Xeon), summing to 17 min.", "r²SCAN+rVV10 relaxation, 3 runs (20 atoms, spin-polarised): from 20 s (30 k-points, 2 steps) to 64 s (80 k-points, 6 steps) on 16 vCPUs (Intel Xeon), summing to 2.0 min.", "r²SCAN+rVV10 single point with band energies (20 atoms, 192 k-points, bands at 162 k-points, spin-polarised): 2.0 min on 16 vCPUs (Intel Xeon).", "Together these used 5.5 vCPU-hours."]}}